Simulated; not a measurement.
{"formula": "Hg3(AsO4)Cl", "space_group": "P2_13", "property": "spin–orbit splittings at the band edges", "method": {"name": "r²SCAN with spin–orbit coupling", "program": "dft", "known_error": "In our tests on 11 semiconductors with no atom heavier than tellurium, r²SCAN's split-off energies were typically 5% under the measured ones (in Carrier and Wei, arXiv:cond-mat/0403409), while its gaps are usually too narrow, and its spin splittings have had only one test against measurement (Sakano et al., arXiv:1205.3005)."}, "notes": ["The bands, and so the gap, were made self-consistent with spin–orbit coupling, with no atom moved.", "Coordinates of k are in the reciprocal axes of the conventional cell.", "The remaining notes are on the crystal's structure and ground state.", "The gap in r²SCAN is typically 20 to 30% too narrow, by our tests."], "values": {"r²SCAN_gap_without_the_coupling_eV": 2.61, "r²SCAN_gap_with_the_coupling_eV": 2.58, "valence_top_at": "near k = (0.25, 0, 0)", "conduction_bottom_at": "near k = (0.34, 0.34, 0.34)", "valence_spin_splitting_meV": 3, "conduction_spin_splitting_meV": 7}, "structure": {"cell": {"a": 8.464}, "sites": [["Hg", "12b", 0.0539, 0.3995, 0.3542], ["As", "4a", 0.4807, 0.4807, 0.4807], ["O", "4a", 0.3665, 0.3665, 0.3665], ["O", "12b", 0.1006, 0.1264, 0.3965], ["Cl", "4a", 0.7336, 0.7336, 0.7336]], "relaxed_in": "r²SCAN", "starting_structure": "a measured one from the Crystallography Open Database"}, "ground_state": {"method": "r²SCAN", "program": "dft", "energy_above_hull_meV_per_atom": 0, "magnetic_order": "none"}, "notes_on_the_results": {"notes": ["Without the coupling, neither edge is a threefold level that lies clear of the other bands, so no split-off energy is given.", "Spins at the valence edge: the band's two branches lie 3.1 meV apart. The edge lies 0.186 Å⁻¹ from Γ, where time reversal makes them meet, and 50 meV higher than the band there. That is more than the splitting, so the edge has been moved by something else, and no linear coefficient describes it. Close to Γ the band's branches part by 2αk, with α of 0.34 eV Å in every direction, which doesn't count as the edge's.", "Spins at the conduction edge: the band's two branches lie 6.7 meV apart. The edge is a valley away from the k-points at which time reversal makes them meet, so it has no linear coefficient."]}, "run_times": {"this_property": ["r²SCAN+SOC single point with band energies (36 atoms, 3×3×3 k-mesh, with a search for the band edges over many further k-points): 2.7 min on 16 vCPUs (AMD EPYC)."]}}